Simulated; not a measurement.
{"series": "Core levels of the products of the adsorption of HCOOH on Si(100)", "what_changes": "how the surface is ended", "about": "These values are gathered from the members' own records, and the series may have further members that aren't given here. A pair of members is compared in the methods that have both. The methods disagree on it if two put it in opposite orders, each by more than any stated margin, and it's otherwise too close to tell if one is within that margin. Signs are counted likewise. A percentage is null where the mean size is within the margin. Agreement between methods doesn't show that they're right.", "quantities": [{"quantity": "O 1s binding energy from the clean face's vacuum level, in eV", "methods_and_checks": ["Plane-wave PAW DFT in VASP 6.6.1, as the difference of total energies with and without a core hole, corrected on a surface for the hole's periodic images. Each functional takes the same structure, which r²SCAN+rVV10 in our DFT code relaxed, mostly from a learned potential's proposal. Each element's binding energies are tied to one measured line, so the functionals' agreement on their size shows little, and it's their changes between members that test them. The runs have a frozen core, and on our test molecules r²SCAN's 2p shifts of Al, Si, P and S were on average 6 to 7% larger than all-electron PySCF's, by up to 0.6 eV, and some metals' were off by as large a share or more. A small shift whose initial- and final-state parts nearly cancel can be off by a larger one. A member with unlike atoms of an element gives the sort that its note names. Unless the quantity names an element, that atom can be of another element from one member to the next, as the one that binds comes first. Outside metals each face has its own zero, its vacuum level, so a change of binding energy between faces includes that of their potentials, and spectra wouldn't show it as it stands. Members can differ in their site and coverage, and their own records have the known errors."], "members": [{"member": "bare Si(100), with buckled dimers (p(2×2))", "note": "1s of O in CHO2, bonded to C, and to Si of the surface", "r²SCAN": 537.72, "HSE06": 537.65, "PBEsol": 537.7}, {"member": "Si(100)-(2×1), with one Cl on each dimer atom", "note": "1s of O in CH2O2, bonded to C, and to Si of the surface", "r²SCAN": 537.34, "HSE06": 537.34, "PBEsol": 537.35}, {"member": "Si(100)-(2×1), with one F on each dimer atom", "note": "1s of O in CH2O2, bonded to C, and to Si of the surface", "r²SCAN": 538.19, "HSE06": 538.22, "PBEsol": 538.21}, {"member": "Si(100)-(2×1), with one H on each dimer atom", "note": "1s of O in CH3O2, bonded to C, and to Si of the surface", "r²SCAN": 536.49, "HSE06": 536.43, "PBEsol": 536.53}, {"member": "Si(100)-(2×1), with one NH₂ and one H on each dimer, and every NH₂ on the same side of the row", "note": "1s of O in CH2O2, bonded to C, and to Si of the surface", "r²SCAN": 535.93, "HSE06": 535.88, "PBEsol": 535.98}, {"member": "Si(100)-(2×1), with one OH and one H on each dimer, and every OH on the same side of the row", "note": "1s of O in CH2O2, bonded to C, and to Si of the surface", "r²SCAN": 536.26, "HSE06": 536.23, "PBEsol": 536.31}], "agreement": {"margin": 0.1, "all methods": {"on_each_member's_sign": {"agree": 6, "disagree": 0}, "on_each_pair's_order": {"agree": 15, "disagree": 0}}, "HSE06 against r²SCAN": {"on_each_member's_sign": {"agree": 6, "disagree": 0}, "on_each_pair's_order": {"agree": 15, "disagree": 0}, "mean_difference": -0.03, "mean_absolute_difference_as_percent_of_the_mean_size": 0.0, "mean_absolute_difference_in_changes_between_members_as_percent_of_their_mean_size": 4.2}, "PBEsol against r²SCAN": {"on_each_member's_sign": {"agree": 6, "disagree": 0}, "on_each_pair's_order": {"agree": 15, "disagree": 0}, "mean_difference": 0.025, "mean_absolute_difference_as_percent_of_the_mean_size": 0.0, "mean_absolute_difference_in_changes_between_members_as_percent_of_their_mean_size": 3.0}}}, {"quantity": "shift from free HCOOH's O bonded to C, in eV", "methods_and_checks": ["Plane-wave PAW DFT in VASP 6.6.1, as the difference of total energies with and without a core hole, corrected on a surface for the hole's periodic images. Each functional takes the same structure, which r²SCAN+rVV10 in our DFT code relaxed, mostly from a learned potential's proposal. Each element's binding energies are tied to one measured line, so the functionals' agreement on their size shows little, and it's their changes between members that test them. The runs have a frozen core, and on our test molecules r²SCAN's 2p shifts of Al, Si, P and S were on average 6 to 7% larger than all-electron PySCF's, by up to 0.6 eV, and some metals' were off by as large a share or more. A small shift whose initial- and final-state parts nearly cancel can be off by a larger one. A member with unlike atoms of an element gives the sort that its note names. Unless the quantity names an element, that atom can be of another element from one member to the next, as the one that binds comes first. Outside metals each face has its own zero, its vacuum level, so a change of binding energy between faces includes that of their potentials, and spectra wouldn't show it as it stands. Members can differ in their site and coverage, and their own records have the known errors."], "members": [{"member": "bare Si(100), with buckled dimers (p(2×2))", "note": "1s of O in CHO2, bonded to C, and to Si of the surface; counted from free HCOOH's O bonded to C", "HSE06": -1.22, "PBEsol": -1.26}, {"member": "Si(100)-(2×1), with one Cl on each dimer atom", "note": "1s of O in CH2O2, bonded to C, and to Si of the surface; counted from free HCOOH's O bonded to C", "HSE06": -1.53, "PBEsol": -1.61}, {"member": "Si(100)-(2×1), with one F on each dimer atom", "note": "1s of O in CH2O2, bonded to C, and to Si of the surface; counted from free HCOOH's O bonded to C", "HSE06": -0.66, "PBEsol": -0.75}, {"member": "Si(100)-(2×1), with one H on each dimer atom", "note": "1s of O in CH3O2, bonded to C, and to Si of the surface; counted from free HCOOH's O bonded to C", "HSE06": -2.44, "PBEsol": -2.44}, {"member": "Si(100)-(2×1), with one NH₂ and one H on each dimer, and every NH₂ on the same side of the row", "note": "1s of O in CH2O2, bonded to C, and to Si of the surface; counted from free HCOOH's O bonded to C", "HSE06": -2.99, "PBEsol": -2.98}, {"member": "Si(100)-(2×1), with one OH and one H on each dimer, and every OH on the same side of the row", "note": "1s of O in CH2O2, bonded to C, and to Si of the surface; counted from free HCOOH's O bonded to C", "HSE06": -2.65, "PBEsol": -2.65}]}, {"quantity": "C 1s binding energy from the clean face's vacuum level, in eV", "methods_and_checks": ["Plane-wave PAW DFT in VASP 6.6.1, as the difference of total energies with and without a core hole, corrected on a surface for the hole's periodic images. Each functional takes the same structure, which r²SCAN+rVV10 in our DFT code relaxed, mostly from a learned potential's proposal. Each element's binding energies are tied to one measured line, so the functionals' agreement on their size shows little, and it's their changes between members that test them. The runs have a frozen core, and on our test molecules r²SCAN's 2p shifts of Al, Si, P and S were on average 6 to 7% larger than all-electron PySCF's, by up to 0.6 eV, and some metals' were off by as large a share or more. A small shift whose initial- and final-state parts nearly cancel can be off by a larger one. A member with unlike atoms of an element gives the sort that its note names. Unless the quantity names an element, that atom can be of another element from one member to the next, as the one that binds comes first. Outside metals each face has its own zero, its vacuum level, so a change of binding energy between faces includes that of their potentials, and spectra wouldn't show it as it stands. Members can differ in their site and coverage, and their own records have the known errors."], "members": [{"member": "bare Si(100), with buckled dimers (p(2×2))", "note": "1s of C in CHO2, bonded to H and 2 O; its own record has a doubt. Its energy was slow to settle, probably as electrons drifted into a level that the hole pulls down, so every functional's value may include some or all of that transfer.", "r²SCAN": 293.01, "HSE06": 293.33, "PBEsol": 292.74}, {"member": "Si(100)-(2×1), with one Cl on each dimer atom", "note": "1s of C in CH2O2, bonded to H and 2 O, and to Si of the surface", "r²SCAN": 292.48, "HSE06": 292.6, "PBEsol": 292.41}, {"member": "Si(100)-(2×1), with one F on each dimer atom", "note": "1s of C in CH2O2, bonded to H and 2 O, and to Si of the surface", "r²SCAN": 293.45, "HSE06": 293.59, "PBEsol": 293.38}, {"member": "Si(100)-(2×1), with one H on each dimer atom", "note": "1s of C in CH3O2, bonded to 2 H and 2 O", "r²SCAN": 292.6, "HSE06": 292.64, "PBEsol": 292.45}, {"member": "Si(100)-(2×1), with one NH₂ and one H on each dimer, and every NH₂ on the same side of the row", "note": "1s of C in CH2O2, bonded to H and 2 O, and to Si of the surface", "r²SCAN": 291.33, "HSE06": 291.41, "PBEsol": 291.28}, {"member": "Si(100)-(2×1), with one OH and one H on each dimer, and every OH on the same side of the row", "note": "1s of C in CH2O2, bonded to H and 2 O, and to Si of the surface", "r²SCAN": 291.62, "HSE06": 291.71, "PBEsol": 291.59}], "agreement": {"margin": 0.1, "all methods": {"on_each_member's_sign": {"agree": 6, "disagree": 0}, "on_each_pair's_order": {"agree": 14, "disagree": 0, "too_close_to_tell": 1}}, "HSE06 against r²SCAN": {"on_each_member's_sign": {"agree": 6, "disagree": 0}, "on_each_pair's_order": {"agree": 14, "disagree": 0, "too_close_to_tell": 1}, "mean_difference": 0.132, "mean_absolute_difference_as_percent_of_the_mean_size": 0.0, "mean_absolute_difference_in_changes_between_members_as_percent_of_their_mean_size": 10.8}, "PBEsol against r²SCAN": {"on_each_member's_sign": {"agree": 6, "disagree": 0}, "on_each_pair's_order": {"agree": 14, "disagree": 0, "too_close_to_tell": 1}, "mean_difference": -0.107, "mean_absolute_difference_as_percent_of_the_mean_size": 0.0, "mean_absolute_difference_in_changes_between_members_as_percent_of_their_mean_size": 10.1}}}, {"quantity": "shift from free HCOOH's C bonded to H and 2 O, in eV", "methods_and_checks": ["Plane-wave PAW DFT in VASP 6.6.1, as the difference of total energies with and without a core hole, corrected on a surface for the hole's periodic images. Each functional takes the same structure, which r²SCAN+rVV10 in our DFT code relaxed, mostly from a learned potential's proposal. Each element's binding energies are tied to one measured line, so the functionals' agreement on their size shows little, and it's their changes between members that test them. The runs have a frozen core, and on our test molecules r²SCAN's 2p shifts of Al, Si, P and S were on average 6 to 7% larger than all-electron PySCF's, by up to 0.6 eV, and some metals' were off by as large a share or more. A small shift whose initial- and final-state parts nearly cancel can be off by a larger one. A member with unlike atoms of an element gives the sort that its note names. Unless the quantity names an element, that atom can be of another element from one member to the next, as the one that binds comes first. Outside metals each face has its own zero, its vacuum level, so a change of binding energy between faces includes that of their potentials, and spectra wouldn't show it as it stands. Members can differ in their site and coverage, and their own records have the known errors."], "members": [{"member": "bare Si(100), with buckled dimers (p(2×2))", "note": "1s of C in CHO2, bonded to H and 2 O; counted from free HCOOH's C bonded to H and 2 O; its own record has a doubt. Its energy was slow to settle, probably as electrons drifted into a level that the hole pulls down, so every functional's value may include some or all of that transfer.", "r²SCAN": -2.72, "HSE06": -2.59, "PBEsol": -2.84}, {"member": "Si(100)-(2×1), with one Cl on each dimer atom", "note": "1s of C in CH2O2, bonded to H and 2 O, and to Si of the surface; counted from free HCOOH's C bonded to H and 2 O", "r²SCAN": -3.25, "HSE06": -3.32, "PBEsol": -3.18}, {"member": "Si(100)-(2×1), with one F on each dimer atom", "note": "1s of C in CH2O2, bonded to H and 2 O, and to Si of the surface; counted from free HCOOH's C bonded to H and 2 O", "r²SCAN": -2.28, "HSE06": -2.33, "PBEsol": -2.21}, {"member": "Si(100)-(2×1), with one H on each dimer atom", "note": "1s of C in CH3O2, bonded to 2 H and 2 O; counted from free HCOOH's C bonded to H and 2 O", "r²SCAN": -3.13, "HSE06": -3.28, "PBEsol": -3.14}, {"member": "Si(100)-(2×1), with one NH₂ and one H on each dimer, and every NH₂ on the same side of the row", "note": "1s of C in CH2O2, bonded to H and 2 O, and to Si of the surface; counted from free HCOOH's C bonded to H and 2 O", "r²SCAN": -4.4, "HSE06": -4.5, "PBEsol": -4.3}, {"member": "Si(100)-(2×1), with one OH and one H on each dimer, and every OH on the same side of the row", "note": "1s of C in CH2O2, bonded to H and 2 O, and to Si of the surface; counted from free HCOOH's C bonded to H and 2 O", "r²SCAN": -4.11, "HSE06": -4.21, "PBEsol": -4.0}], "agreement": {"margin": 0.1, "all methods": {"on_each_member's_sign": {"agree": 6, "disagree": 0}, "on_each_pair's_order": {"agree": 14, "disagree": 0, "too_close_to_tell": 1}}, "HSE06 against r²SCAN": {"on_each_member's_sign": {"agree": 6, "disagree": 0}, "on_each_pair's_order": {"agree": 14, "disagree": 0, "too_close_to_tell": 1}, "mean_difference": -0.0567, "mean_absolute_difference_as_percent_of_the_mean_size": 3.0, "mean_absolute_difference_in_changes_between_members_as_percent_of_their_mean_size": 10.6}, "PBEsol against r²SCAN": {"on_each_member's_sign": {"agree": 6, "disagree": 0}, "on_each_pair's_order": {"agree": 14, "disagree": 0, "too_close_to_tell": 1}, "mean_difference": 0.0367, "mean_absolute_difference_as_percent_of_the_mean_size": 2.4, "mean_absolute_difference_in_changes_between_members_as_percent_of_their_mean_size": 9.9}}}, {"quantity": "shift from the substrate's own line, of a surface atom that the species has changed, in eV", "methods_and_checks": ["Plane-wave PAW DFT in VASP 6.6.1, as the difference of total energies with and without a core hole, corrected on a surface for the hole's periodic images. Each functional takes the same structure, which r²SCAN+rVV10 in our DFT code relaxed, mostly from a learned potential's proposal. Each element's binding energies are tied to one measured line, so the functionals' agreement on their size shows little, and it's their changes between members that test them. The runs have a frozen core, and on our test molecules r²SCAN's 2p shifts of Al, Si, P and S were on average 6 to 7% larger than all-electron PySCF's, by up to 0.6 eV, and some metals' were off by as large a share or more. A small shift whose initial- and final-state parts nearly cancel can be off by a larger one. A member with unlike atoms of an element gives the sort that its note names. Unless the quantity names an element, that atom can be of another element from one member to the next, as the one that binds comes first. Outside metals each face has its own zero, its vacuum level, so a change of binding energy between faces includes that of their potentials, and spectra wouldn't show it as it stands. Members can differ in their site and coverage, and their own records have the known errors."], "members": [{"member": "bare Si(100), with buckled dimers (p(2×2))", "note": "2p3/2 of surface Si bonded to 3 Si, and to O of the species", "r²SCAN": 0.93, "HSE06": 0.94, "PBEsol": 0.85}, {"member": "Si(100)-(2×1), with one Cl on each dimer atom", "note": "2p3/2 of surface Si bonded to Cl and 2 Si, and to O of the species", "r²SCAN": 1.56, "HSE06": 1.55, "PBEsol": 1.39}, {"member": "Si(100)-(2×1), with one F on each dimer atom", "note": "2p3/2 of surface Si bonded to F and 2 Si, and to O of the species", "r²SCAN": 1.88, "HSE06": 1.85, "PBEsol": 1.68}, {"member": "Si(100)-(2×1), with one H on each dimer atom", "note": "2p3/2 of surface Si bonded to 3 Si, and to O of the species", "r²SCAN": 0.88, "HSE06": 0.89, "PBEsol": 0.79}, {"member": "Si(100)-(2×1), with one NH₂ and one H on each dimer, and every NH₂ on the same side of the row", "note": "2p3/2 of surface Si bonded to N and 2 Si, and to O of the species", "r²SCAN": 1.38, "HSE06": 1.34, "PBEsol": 1.21}, {"member": "Si(100)-(2×1), with one OH and one H on each dimer, and every OH on the same side of the row", "note": "2p3/2 of surface Si bonded to O and 2 Si, and to O of the species", "r²SCAN": 1.68, "HSE06": 1.65, "PBEsol": 1.49}], "agreement": {"margin": 0.1, "all methods": {"on_each_member's_sign": {"agree": 6, "disagree": 0}, "on_each_pair's_order": {"agree": 13, "disagree": 0, "too_close_to_tell": 2}}, "HSE06 against r²SCAN": {"on_each_member's_sign": {"agree": 6, "disagree": 0}, "on_each_pair's_order": {"agree": 13, "disagree": 0, "too_close_to_tell": 2}, "mean_difference": -0.015, "mean_absolute_difference_as_percent_of_the_mean_size": 1.6, "mean_absolute_difference_in_changes_between_members_as_percent_of_their_mean_size": 5.2}, "PBEsol against r²SCAN": {"on_each_member's_sign": {"agree": 6, "disagree": 0}, "on_each_pair's_order": {"agree": 13, "disagree": 0, "too_close_to_tell": 2}, "mean_difference": -0.15, "mean_absolute_difference_as_percent_of_the_mean_size": 10.8, "mean_absolute_difference_in_changes_between_members_as_percent_of_their_mean_size": 12.1}}}, {"quantity": "shift from free HCOOH's O bonded to H and C, in eV", "methods_and_checks": ["Plane-wave PAW DFT in VASP 6.6.1, as the difference of total energies with and without a core hole, corrected on a surface for the hole's periodic images. Each functional takes the same structure, which r²SCAN+rVV10 in our DFT code relaxed, mostly from a learned potential's proposal. Each element's binding energies are tied to one measured line, so the functionals' agreement on their size shows little, and it's their changes between members that test them. The runs have a frozen core, and on our test molecules r²SCAN's 2p shifts of Al, Si, P and S were on average 6 to 7% larger than all-electron PySCF's, by up to 0.6 eV, and some metals' were off by as large a share or more. A small shift whose initial- and final-state parts nearly cancel can be off by a larger one. A member with unlike atoms of an element gives the sort that its note names. Unless the quantity names an element, that atom can be of another element from one member to the next, as the one that binds comes first. Outside metals each face has its own zero, its vacuum level, so a change of binding energy between faces includes that of their potentials, and spectra wouldn't show it as it stands. Members can differ in their site and coverage, and their own records have the known errors."], "members": [{"member": "Si(100)-(2×1), with one Cl on each dimer atom", "note": "1s of O in CH2O2, bonded to H and C; counted from free HCOOH's O bonded to H and C", "r²SCAN": -2.23, "HSE06": -2.23, "PBEsol": -2.29}, {"member": "Si(100)-(2×1), with one F on each dimer atom", "note": "1s of O in CH2O2, bonded to H and C; counted from free HCOOH's O bonded to H and C", "r²SCAN": -1.42, "HSE06": -1.39, "PBEsol": -1.46}, {"member": "Si(100)-(2×1), with one H on each dimer atom", "note": "1s of O in CH3O2, bonded to H and C; counted from free HCOOH's O bonded to H and C", "r²SCAN": -3.13, "HSE06": -3.16, "PBEsol": -3.19}, {"member": "Si(100)-(2×1), with one NH₂ and one H on each dimer, and every NH₂ on the same side of the row", "note": "1s of O in CH2O2, bonded to H and C; counted from free HCOOH's O bonded to H and C", "r²SCAN": -3.94, "HSE06": -3.94, "PBEsol": -3.98}, {"member": "Si(100)-(2×1), with one OH and one H on each dimer, and every OH on the same side of the row", "note": "1s of O in CH2O2, bonded to H and C; counted from free HCOOH's O bonded to H and C", "r²SCAN": -3.3, "HSE06": -3.3, "PBEsol": -3.3}], "agreement": {"margin": 0.1, "all methods": {"on_each_member's_sign": {"agree": 5, "disagree": 0}, "on_each_pair's_order": {"agree": 10, "disagree": 0}}, "HSE06 against r²SCAN": {"on_each_member's_sign": {"agree": 5, "disagree": 0}, "on_each_pair's_order": {"agree": 10, "disagree": 0}, "mean_difference": 0.0, "mean_absolute_difference_as_percent_of_the_mean_size": 0.4, "mean_absolute_difference_in_changes_between_members_as_percent_of_their_mean_size": 2.0}, "PBEsol against r²SCAN": {"on_each_member's_sign": {"agree": 5, "disagree": 0}, "on_each_pair's_order": {"agree": 10, "disagree": 0}, "mean_difference": -0.04, "mean_absolute_difference_as_percent_of_the_mean_size": 1.4, "mean_absolute_difference_in_changes_between_members_as_percent_of_their_mean_size": 2.3}}}]}